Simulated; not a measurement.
{"formula": "OsOCl2", "space_group": "Immm", "property": "band gap", "method": {"name": "HSE06, without phonons or spin–orbit coupling", "program": "dft", "known_error": "In our one test on a magnet of a 4d or 5d metal HSE06's gap was about 2 eV wider than the measured one, and in 44 magnetic insulators of 3d metals it missed by 0.7 eV on average."}, "notes": ["Whether the gap is direct is judged in the zone of the magnetic cell, which is twice as large as the crystal's primitive cell and folds its bands.", "Spin–orbit coupling, which is left out, may change this gap.", "An atomic sphere holds only a third to three quarters of a 4d or 5d ion's spin.", "The remaining notes are on the crystal's structure and ground state.", "The magnetic orders were compared without spin–orbit coupling, which is strong on Os, and can change which is lowest.", "r²SCAN+rVV10 can choose the wrong magnetic order, or give one to a crystal that really has none."], "caution": "The crystal's structure or ground state is in some doubt; see the notes after the results.", "structure": {"cell": {"a": 3.59, "b": 3.694, "c": 10.991}, "sites": [["Os", "2a", 0, 0, 0], ["O", "2d", 0.5, 0, 0.5], ["Cl", "4j", 0.5, 0, 0.1435]], "relaxed_in": "r²SCAN+rVV10", "starting_structure": "a calculated one from the Materials Project"}, "values": {"band_gap_eV": 1.84, "gap_type": "indirect", "least_direct_gap_eV": 1.87, "band_gap_with_spin_orbit_eV": null, "sizes_of_the_largest_moments_within_atomic_spheres_μB": {"Os": 0.59}}, "ground_state": {"method": "r²SCAN+rVV10", "program": "dft", "energy_above_hull_meV_per_atom": 0, "band_gap_eV": 0.64, "band_gap_with_spin_orbit_eV": 0.65, "magnetic_order": "antiferromagnetic"}, "notes_on_the_results": {"notes": ["HSE06 with spin–orbit coupling isn't set up here for magnets. The change that the coupling makes in r²SCAN+rVV10 would leave a gap of 1.84 eV, but what it does to this partly filled shell there needn't hold in HSE06.", "The remaining notes are on the crystal's structure and ground state.", "By the formula's charges, its Os has four 5d electrons, and in an octahedron spin–orbit coupling usually leaves such an ion with no moment (J = 0). So the real crystal may well have no moments on Os, and no order of them. In our tests K₂OsBr₆ and Ba₂YIrO₆ kept their moments even with the coupling, though both are really non-magnetic (Warzanowski et al., doi:10.1103/PhysRevB.108.125120, 2023; and Hammerath et al., arXiv:1707.06027, 2017)."]}, "run_times": {"this_property": ["HSE06 single point with band energies (8 atoms, 48 k-points, bands at 3 k-points, spin-polarised): 15 s on 16 vCPUs (AMD EPYC)."]}}